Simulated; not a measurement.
{"material": "amorphous Ta₉₀Zr₁₀ oxide", "family": "amorphous high-κ oxides", "design": {"base": "Ta", "second": "Zr", "second_percent": 10, "third": null, "third_percent": 0, "fourth": null, "fourth_percent": 0, "nitrogen": 0}, "nominal_atomic_percent": {"O": 71.01, "Ta": 26.09, "Zr": 2.9}, "method": "One cell of this glass, which learned potentials quenched from the melt and DFT then relaxed. One cell's values scatter about the glass's. Springs kept the hot anions from pairing. So fast a quench leaves more disorder than a real glass has, and the composition may really crystallise or unmix. VASP then calculated the cells in r²SCAN+rVV10 at one k-point, without spin. A cell counts as relaxed if no force is over 0.15 eV/Å. A learned potential proposes how the ions follow a strain or a field, and directions in which it slides are pinned. That can leave one cell's modulus a fifth too high. The moduli are Voigt's averages, an upper bound. Neighbours are counted within 1.32 times the cation's usual distance to its three nearest anions, and their means are over the cations. The mean bond length averages each kind of bond's median. The formation energy is from the elements' crystals and molecules, whose runs had their own cutoff and k-meshes, with no correction. The electrons' responses are plain r²SCAN's. The spectrum is of independent electrons on a finer mesh, with the empty bands raised by HSE06's shift. Tauc's line is fitted where α is 30,000 to 200,000 per cm, and no gap is given where it ends well below the cells' lowest transitions. The index is at 633 nm, from ε∞ in a finite field, with that spectrum's dispersion.", "check_against_measurements": {"summary": "Against measurements on dense films and bulk glasses of oxides and oxynitrides, this method's mean error, and its root-mean-square error in a change, were: density 1% low and 5% (45 cases); Young's modulus 18% low and 21% (29 cases); index 1% high and 3% (34 cases); dielectric constant κ 3% low and 37% (76 cases); Tauc gap 13% low and 23% (31 cases, and 1 with no value). Over amorphous materials of all sorts, they were 1% high and 2% for 50 bond lengths, and 1% high and 13% for 53 coordination numbers. No formation energy or thermal conductivity was compared.", "properties": {"density": {"bar": "met", "least_change_taken_as_resolved": "12%"}, "Young's modulus": {"bar": "missed, with an error in a change of 21% (23% among films), against a bar of 11% and 64% for predicting no change", "least_change_taken_as_resolved": "26%"}, "refractive index": {"bar": "missed, with an error in a change of 4.1% among films, against a bar of 3.5% and 19% for predicting no change", "least_change_taken_as_resolved": "7%"}, "dielectric constant κ": {"bar": "missed, with an error in a change of 37% (45% among films), against a bar of 15% and 90% for predicting no change", "least_change_taken_as_resolved": "57%"}, "Tauc gap": {"bar": "missed, with an error in a change of 23%, against a bar of 9% and 39% for predicting no change", "least_change_taken_as_resolved": "26%"}, "mean bond length": {"bar": "missed, with an error in a change of 2.7% among films, against a bar of 2% and 22% for predicting no change", "least_change_taken_as_resolved": "4%"}, "mean coordination number": {"bar": "missed, with an error in a change of 13% (15% among films), against a bar of 10% and 69% for predicting no change", "least_change_taken_as_resolved": "17%"}}}, "atoms_in_the_cell": {"O": 71, "Ta": 26, "Zr": 3}, "density_g_per_cm3": 7.234, "youngs_modulus_gpa": 91.048, "mean_coordination": 5.69, "mean_bond_length_angstrom": 1.98, "formation_energy_ev_per_atom": -3.09, "bulk_modulus_gpa": 67.553, "shear_modulus_gpa": 35.695, "failures": [], "structure_from_the_learned_potential": {"cubic_cell_side_angstrom": 11.273, "positions_angstrom": {"O": [[0.465, 11.044, 4.688], [3.827, 7.88, 7.391], [7.393, 2.152, 3.503], [1.605, 8.551, 5.6], [6.03, 10.601, 3.713], [9.157, 2.293, 5.236], [9.469, 8.468, 9.686], [10.377, 11.236, 6.702], [5.132, 6.698, 5.406], [4.333, 6.594, 11.161], [4.205, 4.783, 1.556], [3.701, 0.624, 8.326], [0.791, 7.019, 9.698], [1.77, 10.304, 2.228], [5.204, 1.262, 5.853], [7.803, 2.541, 10.028], [10.936, 8.587, 2.418], [10.974, 6.561, 4.401], [10.332, 5.599, 6.902], [9.878, 8.977, 4.948], [7.243, 10.08, 10.75], [7.773, 7.366, 6.243], [3.592, 5.745, 9.024], [3.143, 0.387, 4.28], [3.452, 3.276, 9.247], [3.994, 9.031, 4.752], [3.493, 11.245, 0.101], [5.73, 6.924, 2.578], [8.526, 7.307, 3.637], [2.08, 4.807, 11.097], [7.595, 4.786, 2.683], [6.114, 7.939, 9.363], [9.614, 0.458, 10.636], [0.055, 2.754, 6.852], [5.941, 2.566, 7.701], [8.601, 10.807, 2.917], [6.948, 5.498, 7.995], [6.537, 3.993, 5.286], [9.915, 3.752, 3.118], [2.314, 2.235, 2.389], [1.571, 1.285, 10.288], [4.208, 3.564, 4.059], [5.338, 10.286, 6.751], [8.479, 5.28, 5.274], [10.639, 2.544, 9.363], [7.254, 0.997, 0.851], [0.168, 1.259, 1.698], [10.964, 6.172, 1.03], [2.875, 6.856, 3.556], [2.987, 2.975, 6.529], [11.168, 3.446, 0.484], [4.755, 4.702, 6.912], [7.39, 0.214, 8.356], [2.078, 7.487, 1.192], [4.061, 2.71, 0.249], [2.42, 5.828, 6.343], [5.796, 4.399, 10.143], [1.262, 4.733, 2.679], [8.632, 3.582, 7.772], [0.508, 2.15, 4.12], [8.205, 8.421, 1.474], [7.447, 6.38, 0.251], [0.851, 9.759, 7.979], [5.152, 1.494, 2.43], [5.568, 0.964, 9.842], [10.489, 8.102, 7.135], [1.095, 4.547, 8.552], [0.661, 9.591, 10.759], [3.294, 8.867, 9.957], [4.218, 8.808, 1.51], [10.073, 5.061, 9.71]], "Ta": [[4.761, 3.157, 5.806], [7.718, 0.567, 10.263], [4.034, 2.938, 2.253], [4.306, 7.572, 9.197], [11.126, 1.653, 10.867], [1.537, 0.493, 3.252], [9.644, 6.949, 5.704], [0.277, 3.206, 2.421], [2.765, 4.478, 7.706], [0.337, 5.445, 10.744], [8.276, 3.739, 4.146], [5.586, 0.581, 7.833], [3.993, 4.611, 10.755], [0.122, 9.56, 6.201], [6.994, 0.626, 2.612], [3.905, 7.042, 1.81], [10.413, 4.086, 8.056], [6.976, 3.685, 8.815], [4.68, 10.691, 4.974], [3.577, 1.326, 10.11], [6.64, 5.849, 6.187], [10.74, 1.49, 5.677], [7.452, 6.581, 2.094], [0.021, 8.67, 9.31], [3.276, 7.372, 5.584], [9.293, 9.007, 3.032]], "Zr": [[0.795, 6.759, 2.719], [2.514, 9.523, 0.478], [7.726, 8.199, 10.577]]}}, "structure_relaxed_by_dft": {"cubic_cell_side_angstrom": 11.196, "positions_angstrom": {"O": [[0.545, 11.004, 4.763], [3.749, 7.816, 7.322], [7.276, 2.108, 3.61], [1.572, 8.474, 5.581], [6.074, 10.445, 3.589], [9.136, 2.325, 5.22], [9.32, 8.536, 9.66], [10.278, 0.009, 6.71], [5.069, 6.627, 5.372], [4.291, 6.549, 11.043], [4.209, 4.752, 1.521], [3.733, 0.495, 8.24], [0.688, 7.014, 9.69], [1.779, 10.204, 2.278], [5.268, 1.179, 5.785], [7.828, 2.545, 9.899], [10.888, 8.537, 2.405], [10.883, 6.505, 4.376], [10.27, 5.61, 6.894], [9.83, 8.939, 4.943], [7.088, 10.121, 10.909], [7.709, 7.363, 6.222], [3.535, 5.686, 8.926], [3.211, 0.394, 4.248], [3.404, 3.212, 9.143], [3.959, 8.937, 4.656], [3.496, 11.133, 0.091], [5.677, 6.879, 2.608], [8.456, 7.282, 3.638], [2.05, 4.789, 11.026], [7.511, 4.733, 2.652], [5.989, 8.049, 9.313], [9.555, 0.39, 10.519], [0.152, 2.812, 6.787], [5.91, 2.502, 7.619], [8.654, 10.807, 2.895], [6.89, 5.508, 7.985], [6.505, 3.984, 5.287], [9.818, 3.695, 3.042], [2.318, 2.206, 2.38], [1.584, 1.231, 10.14], [4.251, 3.48, 4.02], [5.4, 10.127, 6.648], [8.426, 5.279, 5.237], [10.569, 2.488, 9.244], [7.401, 1.245, 0.879], [0.202, 1.229, 1.629], [10.82, 6.097, 1.046], [2.838, 6.786, 3.527], [2.968, 2.885, 6.443], [11.086, 3.396, 0.416], [4.712, 4.618, 6.912], [7.393, 0.112, 8.327], [2.051, 7.412, 1.172], [3.984, 2.668, 0.223], [2.364, 5.73, 6.249], [5.754, 4.322, 10.075], [1.275, 4.672, 2.632], [8.557, 3.566, 7.624], [0.486, 2.121, 4.053], [8.144, 8.395, 1.492], [7.34, 6.401, 0.24], [0.87, 9.749, 7.977], [5.152, 1.432, 2.318], [5.572, 0.996, 9.773], [10.385, 8.107, 7.162], [1.067, 4.562, 8.556], [0.585, 9.613, 10.755], [3.106, 8.777, 9.857], [4.208, 8.73, 1.454], [9.918, 4.998, 9.657]], "Ta": [[4.76, 3.074, 5.789], [7.655, 0.597, 10.221], [4.046, 2.902, 2.211], [4.212, 7.536, 9.14], [11.062, 1.576, 10.751], [1.59, 0.5, 3.273], [9.57, 6.942, 5.695], [0.264, 3.161, 2.348], [2.71, 4.409, 7.614], [0.284, 5.384, 10.668], [8.214, 3.714, 4.135], [5.611, 0.501, 7.744], [3.94, 4.563, 10.641], [0.122, 9.545, 6.223], [7.009, 0.65, 2.559], [3.882, 6.961, 1.781], [10.333, 4.061, 8.002], [6.932, 3.668, 8.724], [4.746, 10.554, 4.876], [3.567, 1.274, 10.003], [6.586, 5.831, 6.162], [10.714, 1.509, 5.669], [7.397, 6.544, 2.1], [11.155, 8.679, 9.291], [3.2, 7.316, 5.522], [9.25, 8.981, 3.022]], "Zr": [[0.773, 6.684, 2.71], [2.459, 9.45, 0.501], [7.587, 8.246, 10.558]]}}, "run_times": ["melt and quench on the learned potential PET-MAD-S 1.6 (with VASP's single points, to correct its pressure), 6 runs (100 atoms): 4,658 to 7,935 s each on 4 vCPUs (AMD EPYC, Intel Xeon).", "r²SCAN+rVV10 relaxation in VASP, 6 runs (100 atoms): 550 to 1,180 s each on 16 vCPUs (AMD EPYC, Intel Xeon).", "r²SCAN response to a field in VASP, 4 runs (100 atoms): 1,276 to 3,746 s each on 16 vCPUs (AMD EPYC, Intel Xeon).", "r²SCAN+rVV10 force constants in VASP, 4 runs (100 atoms): 489 to 897 s each on 16 vCPUs (AMD EPYC, Intel Xeon).", "r²SCAN+rVV10 elastic constants in VASP, 6 runs (100 atoms): 877 to 1,582 s each on 16 vCPUs (AMD EPYC, Intel Xeon).", "HSE06 levels in VASP, 4 runs (100 atoms): 223 to 385 s each on 16 vCPUs (AMD EPYC, Intel Xeon).", "r²SCAN optical spectrum in VASP, 4 runs (100 atoms): 467 to 1,040 s each on 16 vCPUs (AMD EPYC, Intel Xeon)."]}